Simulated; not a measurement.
{"formula": "AgMnO3", "space_group": "Im-3", "property": "Bader charges", "method": {"name": "r²SCAN+U (U = 1.7 eV on Mn), with Bader's analysis of the density", "program": "our DFT code", "known_error": "In our tests on over 100 crystals, our DFT code's and VASP's mean charges of an element differed by 0.01 e in the median, and by about 0.3 e at most, in perchlorates, where our DFT code's match a calculation with all the electrons."}, "notes": ["Sites are numbered by element in the order of the structure's list, and are given only where an element's atoms differ by 0.05 e or more.", "A Bader charge is not an oxidation state: in a salt it's usually smaller, and in an alloy it also counts how the atoms share the space.", "Our own script averages the atoms' charges, and gives any maximum of the density on a bond between two like atoms of a non-metal or metalloid to those atoms.", "Electrons between the atoms, as in an electride, count as an atom's unless the density has a maximum there.", "The remaining notes are on the crystal's structure and ground state.", "r²SCAN+U can choose the wrong magnetic order, or give one to a crystal that really has none."], "caution": "The crystal's structure or ground state is in some doubt; see the notes after the results.", "values": {"mean_charges_e": {"Ag": 1.12, "Mn": 1.95, "O": -1.02}, "charges_of_unlike_sites_e": {"Ag1": 0.79, "Ag2": 1.23}, "mean_basin_volumes_Å3": {"Ag": 13.2, "Mn": 7.1, "O": 10.5}}, "structure": {"cell": {"a": 7.454}, "sites": [["Ag", "2a", 0, 0, 0], ["Ag", "6b", 0, 0.5, 0.5], ["Mn", "8c", 0.25, 0.25, 0.25], ["O", "24g", 0, 0.1867, 0.3031]], "relaxed_in": "r²SCAN+U (U = 1.7 eV on Mn)", "starting_structure": "a calculated one from the Open Quantum Materials Database"}, "ground_state": {"method": "r²SCAN+U", "program": "our DFT code", "energy_above_hull_meV_per_atom": 66, "magnetic_order": "ferromagnetic"}, "notes_on_the_results": {"notes": ["The remaining notes are on the crystal's structure and ground state.", "Another structure of this formula, one from the Materials Project in space group R-3, lies 9 meV per atom below the crystal.", "The crystal comes out as a metal with its U, which suits insulators: a U favours moments, and an order of charges or orbitals that would open a gap can be missed."]}, "run_times": {"this_property": ["Our DFT code, r²SCAN+U single point with Bader charges (20 atoms, 8×8×8 k-mesh, spin-polarised): 27 s on 16 vCPUs (AMD EPYC)."]}}